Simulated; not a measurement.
{"formula": "FePt3O8", "space_group": "P6_3mc", "property": "electric field gradients and quadrupole couplings", "method": {"name": "r²SCAN", "program": "dft", "known_error": "In our tests on 74 crystals, none a known magnet or with a U, 83 quadrupole couplings lay typically 10% from the measured ones, but small ones can be far off, and in four salts with nearly degenerate d orbitals Fe's Mössbauer splittings were mostly 1.6 to 3 times too large."}, "notes": ["The gradients are for atoms at rest. Vzz is the tensor's principal value of largest size. A coupling is the size of eQVzz/h, for the isotope's tabulated quadrupole moment Q (Stone, IAEA, INDC(NDS)-0833, 2021). A site's number counts its element's sites in the structure's order.", "Spin–orbit coupling is left out, which can move the gradients at and beside Pt. In our tests it moved some heavy elements' by next to nothing, and Bi's in Bi₂Se₃ by over half.", "The gradients are those of the magnetic state, whose order, uneven filling of the orbitals or slight distortion can give a site a gradient or an asymmetry that the structure's symmetry forbids. Where it makes a site's atoms differ, the largest is given. An NQR line leaves out the hyperfine field of that order, which would split it.", "The remaining notes are on the crystal's structure and ground state.", "Without a U, r²SCAN can turn an insulating oxide or halide with moments into a metal.", "r²SCAN can give a metal moments that are too large, or that the real one lacks, and can choose the wrong order."], "caution": "Some of these results are doubtful; see the notes after them.", "values": {"sites": {"Fe": {"Vzz_1e21_V_per_m2": 0.05, "asymmetry": 0.0}, "Pt": {"Vzz_1e21_V_per_m2": null}, "O1": {"Vzz_1e21_V_per_m2": -7.76, "asymmetry": 0.0, "Vzz_axis": "along c", "isotope": "17O", "quadrupole_coupling_size_MHz": 4.8, "highest_NQR_line_MHz": 1.44}, "O2": {"Vzz_1e21_V_per_m2": -7.35, "asymmetry": 0.0, "Vzz_axis": "along c", "isotope": "17O", "quadrupole_coupling_size_MHz": 4.55, "highest_NQR_line_MHz": 1.36}, "O3": {"Vzz_1e21_V_per_m2": -9.5, "asymmetry": 0.23, "Vzz_axis": "at 76° to its shortest bond (to Fe)", "isotope": "17O", "quadrupole_coupling_size_MHz": 5.88, "highest_NQR_line_MHz": 1.75}, "O4": {"Vzz_1e21_V_per_m2": -10.3, "asymmetry": 0.61, "Vzz_axis": "at 79° to its shortest bond (to Pt)", "isotope": "17O", "quadrupole_coupling_size_MHz": 6.39, "highest_NQR_line_MHz": 1.8}}}, "structure": {"cell": {"a": 6.112, "c": 8.683}, "sites": [["Fe", "2b", "1/3", "2/3", 0], ["Pt", "6c", 0.1678, 0.8322, 0.2964], ["O", "2a", 0, 0, 0.1852], ["O", "2b", "1/3", "2/3", 0.4096], ["O", "6c", 0.1625, 0.8375, 0.9113], ["O", "6c", 0.4769, 0.5231, 0.1676]], "relaxed_in": "r²SCAN", "starting_structure": "a calculated one from the Alexandria database"}, "ground_state": {"method": "r²SCAN", "program": "dft", "energy_above_hull_meV_per_atom": 94, "magnetic_order": "ferromagnetic"}, "notes_on_the_results": {"notes": ["In 10²¹ V/m², Vzz comes out as −7.63 (asymmetry 0.65) at Pt. That isn't given as a value, since it's what is left of large parts that cancel, on which our codes have disagreed.", "By Löwdin's projections, O1's p orbital along the axis of Vzz holds 1.72 electrons, and the two across it 1.54 each on average; O3's p orbital along the axis of Vzz holds 1.78 electrons, and the two across it 1.58 each on average; O4's p orbital along the axis of Vzz holds 1.78 electrons, and the two across it 1.54 each on average. These counts move charge from anions to cations, so they compare only between sites with like neighbours, and to about 0.03 electron. In our tests such counts followed large changes of a gradient, but not always those of about 10%.", "At Fe, a coarser mesh of k-points may change the gradient by up to a quarter, or by 0.04 × 10²¹ V/m² where it is small.", "The remaining notes are on the crystal's structure and ground state.", "The Fe ions lie on a symmetry axis and, by a rough count from the net moment, may have their d level partly filled. Uniform strains that split it led to no clearly lower state, but no run started from a Jahn–Teller distortion that alternates from ion to ion. So r²SCAN could have missed a gap that needs such a distortion, or an order of the orbitals or charges."]}, "run_times": {"this_property": ["r²SCAN single point with electric field gradients, 2 runs (24 atoms, spin-polarised): 66 s (384 k-points) and 2.0 min (968 k-points) on 16 vCPUs (AMD EPYC).", "r²SCAN single point (24 atoms, 384 k-points, spin-polarised): 89 s on 16 vCPUs (AMD EPYC).", "Together these used 74 vCPU-minutes."]}}